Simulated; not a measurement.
{"formula": "Cu2MnSiS4", "space_group": "Pmn2_1", "property": "altermagnetism and spin splitting", "method": {"name": "r²SCAN", "program": "dft", "known_error": "Its classing of a given order agreed with a second analysis for all 137 antiferromagnets in our tests, so it is as sure as the calculated order and structure."}, "notes": ["In the calculated order, spins are opposed in half of the Mn–Mn pairs at 5.24 Å and in all at 6.16 Å. The real crystal's pattern can be another.", "The remaining notes are on the crystal's structure and ground state.", "r²SCAN can choose the wrong magnetic order, or give one to a crystal that really has none."], "caution": "The crystal's structure or ground state is in some doubt; see the notes after the results.", "values": {"is_altermagnet": false, "largest_spin_moment_within_a_sphere_μB": 4.17, "best_other_order_less_best_altermagnet_meV_per_magnetic_atom": -5.4}, "measured": ["Measured: ordered moment 4.1 μB (for Mn, 2 K, neutron powder diffraction).", "Measured: ordered moment 4.1 μB (for Mn, give or take 0.1, at 2 K, by neutron diffraction, on a powder)."], "structure": {"cell": {"a": 7.491, "b": 6.379, "c": 6.159}, "sites": [["Cu", "4b", 0.2485, 0.1764, 0], ["Mn", "2a", 0, 0.3439, 0.4912], ["Si", "2a", 0, 0.6761, 0.9909], ["S", "2a", 0, 0.3569, 0.8838], ["S", "2a", 0, 0.6904, 0.3389], ["S", "4b", 0.2311, 0.8364, 0.8696]], "relaxed_in": "r²SCAN", "starting_structure": "a calculated one from the Materials Project"}, "ground_state": {"method": "r²SCAN", "program": "dft", "energy_above_hull_meV_per_atom": 0, "magnetic_order": "antiferromagnetic"}, "notes_on_the_results": {"notes": ["It isn't an altermagnet, since a translation takes one spin's atoms to the other's, which makes the two spins' bands the same at every k-point. Of the orders that were searched, the best altermagnet lies 5.4 meV per Mn higher. That compares the best order of each sort on the structure and k-points of the search's rougher runs, and so leaves out what each gains by relaxing.", "The remaining notes are on the crystal's structure and ground state.", "Without a U, the gap in r²SCAN of a compound with moments on an open d shell can be several times too narrow."]}}